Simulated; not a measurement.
{"property": "core-level binding energies and their shifts (XPS)", "surface": "β-Si₃N₄(0001) with 6.0 NH₂ and 6.0 NH per nm²", "species": "What this step leaves on the surface.", "step": "First ligand exchange, on β-Si₃N₄(0001) with 6.0 NH₂ and 6.0 NH per nm²: InMe₃ binds at N–H and loses Me as CH₄", "equation": "N–H* + InMe₃ → N–InMe₂* + CH₄", "notation": "A star marks what is bound to the surface. Me is methyl.", "molecules": ["InMe₃, trimethylindium (TMIn)", "CH₄, methane"], "structure_from": "r²SCAN+rVV10 in our DFT code relaxed it, after a search with a learned potential. In that functional the step's energy is -1.27 eV, where a negative one is downhill. That doesn't show that the step occurs, and the product may have lower forms.", "series": ["Core levels after a step on several surfaces: InMe₃ binds at X–H and loses Me as CH₄, changing the surface", "Core levels after a step on β-Si₃N₄(0001) with 6.0 NH₂ and 6.0 NH per nm²: MMe₃ binds at N–H and loses Me as CH₄, changing the central atom M", "Core levels after a step on β-Si₃N₄(0001) with 6.0 NH₂ and 6.0 NH per nm²: InL₃ binds at N–H and loses L as HL, changing the ligand L", "Core levels after a step on β-Si₃N₄(0001) with 6.0 NH₂ and 6.0 NH per nm²: a precursor of In binds at N–H and loses Me as CH₄, changing the rest of the precursor", "Core levels after a step on β-Si₃N₄(0001) with 6.0 NH₂ and 6.0 NH per nm²: InMe₃ loses one Me after another, the first as it arrives from the gas, changing the number of ligands already lost"], "slab": "The slab was cut from the bulk crystal, with five atomic planes. Its lowest layers are held at the bulk's places, and their cut bonds are capped with H. Its top was annealed with the learned potential PET-MAD-S 1.6, and r²SCAN+rVV10 then chose among several forms. Here its cell has 45 Si, 69 N, 50 H, In and 2 C in all, on 1.50 nm², which makes 0.67 of the added species per nm². The crystal's own narrow channels run straight through the slab, to its held back.", "definition": "A binding energy is the energy that takes one electron out of that atom's core shell, with the other electrons relaxed and the nuclei held, as in the main line of an X-ray photoelectron spectrum (XPS). It counts from the clean face's vacuum level, with the substrate's own lines held where they are on the clean face, as spectra are aligned in practice. A measured spectrum counts from the sample's Fermi level, and so lies several eV lower, so it's the distances between the lines here, the substrate's included, that compare with one. A shift is this line less the other, so that a positive one is a higher binding energy. Its initial-state part is the change in the depth of the shell's Kohn–Sham level without a hole, and its final-state part is the rest, which is negative where the hole is better screened. Satellites, multiplets and vibrations are left out.", "method": "Plane-wave PAW DFT in VASP 6.6.1, in r²SCAN, HSE06 and PBEsol, all on that one structure, with a cutoff of 450 eV, real-space projectors, Gaussian smearing of 0.05 eV, the Γ point, and the Coulomb kernel cut off across the vacuum. The PAW files are Si_GW, N_GW, H, In_d and C. Each energy is the difference of two self-consistent total energies, with and without the hole (ΔSCF). The hole is spherical and has no spin, and the rest of the core is frozen. The runs have no spin. The electron leaves the slab. Our own classical correction turns the thin slab, with a hole in every cell, into a thick solid with one hole. It treats the hole as a charge in a layered dielectric (after Komsa and Pasquarello, Phys. Rev. Lett. 110, 095505, 2013), whose permittivity is the slab's own answer to a field in r²SCAN. With a hole the bands' fillings are held, with few or no empty bands, so VASP's warnings of too few bands and of their order are expected. The energy is minimised until a step gains under 3 meV, or for at most 16 steps (twice, if those still gain over 30), in PBEsol from the ground state's orbitals, and then in each other functional from the last one's. That aims at the state which grows out of the ground state, though where the hole pulls an empty level down, electrons can drift into it. Charges are Bader's, from critic2, and count the hole's own. They're only a rough guide to a shift, since a hole makes its atom's basin swell, and the border between two atoms of one element moves easily. So a species' gain of Bader electrons overstates what the hole draws from the slab, most of all where its atom is bonded to the surface. A bond here is a distance within about 0.4 Å of the sum of two covalent radii.", "scale": "The calculation gives only differences, so each functional is made to match one measured line of each element, which no shift depends on: In 3d5/2 at 443.9 eV from the Fermi level in indium (as given by the X-Ray Data Booklet), with HSE06 made to match r²SCAN on InMe3 gas instead; C 1s at 290.84 eV in CH4 gas (as given by Wang and Chong, 2025); N 1s at 405.52 eV in NH3 gas (as given by Jana and Herbert, 2023); Si 2p3/2 at 107.1 eV in SiH4 gas (our estimate from the 107.3 eV that Ozaki et al., 2016 give for Si 2p, which we take for the doublet's centre). ", "known_errors": "Our lab check was on OH, water and small molecules on oxides, half of them on TiO₂. r²SCAN missed 14 measured shifts between two lines of one element in one sample by 0.30 eV on average, or 11% of their mean size (HSE06 by 0.31 eV and PBEsol by 0.29 eV), and by 1.1 at most, and had the right sign in 14 of the 14 of 0.2 eV or more. It missed 4 distances between lines of unlike elements by 0.34 eV on average, or 0.16% (HSE06 by 0.26 eV and PBEsol by 0.53 eV), and by 0.5 at most. That met our own marks. It had no case like this one, with such a species on this sort of substrate, so these values' errors may be larger. The scale of In is set in a metallic crystal, and carries over to other materials less well. On such scales r²SCAN's binding energies of gases were off from measurements by -0.1 to +0.1 eV for Sn, -1.2 to -0.3 eV for Ti, -1.1 to -0.3 eV for Cr, +0.3 to +0.4 eV for Fe and +0.2 to +0.9 eV for Co (at most 0.3%), and no other element was tested. A distance between such a line and another element's has that error too, and shifts between like compounds should be surer. On the molecules by which we chose the PAW files, r²SCAN's shifts differed on average from those of all-electron PySCF, whose whole core relaxes, by 0.04 eV for In (2%; 3 molecules; 0.08 eV in the final-state part alone), 0.05 eV for C (1%; 10 molecules; 0.03 eV in the final-state part alone), 0.04 eV for N (1%; 8 molecules; 0.02 eV in the final-state part alone) and 0.18 eV for Si (7%; 6 molecules; 0.11 eV in the final-state part alone). In tests on a few insulators and semiconductors, a line moved by 0.03 eV on average and 0.16 at most with the holes twice as far apart, at the same coverage (21 holes, in PBEsol); by 0.03 eV on average and 0.10 at most with a thicker slab (9 holes, in PBEsol); by 0.01 eV on average and 0.08 at most with a finer k-mesh (15 holes, in PBEsol); by 0.03 eV on average and 0.13 at most with a cutoff of 600 eV and exact projectors (9 holes, in r²SCAN). Between our thin slabs of one compound, the distance of the substrate's own lines from each other varies by up to about 0.4 eV (0.7 in SrTiO₃). No shift of a surface species from a free molecule was checked against measurements, and such a one also has the error of the face's vacuum level. The lines are for this coverage, and include the field of the species in the other cells. In three PBEsol tests outside metals, a quarter of the coverage moved a line by 0.14 to 0.37 eV, or 14 to 27% of the species' change to the vacuum level. A line also depends on its structure: bonds 0.02 Å shorter moved one molecule's Hf 4f by 0.22 eV.", "substrate": {"about": "Its own lines are of a hole on one atom near the clean slab's middle, which is only 4 Å under its outermost atoms, moved by their initial-state shifts to the mean of that element's atoms there.", "binding_energy_eV": {"Si 2p3/2": {"r²SCAN": 104.67, "HSE06": 104.68, "PBEsol": 104.55}, "N 1s": {"r²SCAN": 400.42, "HSE06": 400.44, "PBEsol": 400.55}}, "standard_deviation_of_those_atoms'_levels_in_r²SCAN_eV": {"Si": 0.05, "N": 0.1}, "electronic_permittivity_in_the_slab's_middle_in_r²SCAN": 4.1, "change_of_the_vacuum_level_from_the_clean_face's_in_r²SCAN_eV": 0.41}, "lines": [{"line": "In 3d5/2", "atom": "In1", "which_is": "In in C2H6In, bonded to 2 C, and to 2 N of the surface", "atoms_like_it_with_itself": 1, "bond_lengths_ang": {"C": [2.19, 2.21], "surface N": [2.17, 2.41]}, "height_over_the_clean_face's_outermost_heavy_atom_ang": 0.5, "binding_energy_eV": {"r²SCAN": 447.74, "HSE06": 447.73, "PBEsol": 447.68}, "shifts": [{"from": "free InMe3's In bonded to 3 C", "eV": {"r²SCAN": -2.76, "HSE06": -2.76, "PBEsol": -2.82}, "initial-state_part_in_r²SCAN_eV": -1.4, "final-state_part_in_r²SCAN_eV": -1.36}], "in_r²SCAN": {"bader_charge_without_and_with_the_hole_e": [1.44, 1.8], "species'_gain_of_bader_electrons_with_the_hole": 0.32, "correction_for_the_hole's_images_already_included_eV": 2.18}}, {"line": "C 1s", "atom": "C2", "which_is": "C in C2H6In, bonded to 3 H and In", "atoms_like_it_with_itself": 2, "bond_lengths_ang": {"H": [1.09, 1.09, 1.09], "In": [2.21]}, "height_over_the_clean_face's_outermost_heavy_atom_ang": 2.2, "binding_energy_eV": {"r²SCAN": 287.32, "HSE06": 287.35, "PBEsol": 287.45}, "shifts": [{"from": "free InMe3's C bonded to 3 H and In", "eV": {"r²SCAN": -2.03, "HSE06": -2.04, "PBEsol": -2.03}, "initial-state_part_in_r²SCAN_eV": -1.01, "final-state_part_in_r²SCAN_eV": -1.02}], "in_r²SCAN": {"bader_charge_without_and_with_the_hole_e": [-0.37, -1.18], "species'_gain_of_bader_electrons_with_the_hole": 0.18, "range_of_the_like_atoms'_initial-state_shifts_from_this_one_eV": [0.0, 0.1], "correction_for_the_hole's_images_already_included_eV": 2.37}}, {"line": "N 1s", "atom": "N3", "which_is": "surface N bonded to 2 H and Si, and to In of the species", "atoms_like_it_with_itself": 1, "bond_lengths_ang": {"H": [1.02, 1.02], "Si": [1.77], "species In": [2.41]}, "hydrogen_bonds": ["donated to N, 2.08 Å from the H"], "height_over_the_clean_face's_outermost_heavy_atom_ang": 0.0, "binding_energy_eV": {"r²SCAN": 402.52, "HSE06": 402.54, "PBEsol": 402.5}, "shifts": [{"from": "the substrate's own line", "eV": {"r²SCAN": 2.1, "HSE06": 2.11, "PBEsol": 1.95}, "initial-state_part_in_r²SCAN_eV": 1.43, "final-state_part_in_r²SCAN_eV": 0.67}], "in_r²SCAN": {"bader_charge_without_and_with_the_hole_e": [-1.59, -1.43], "correction_for_the_hole's_images_already_included_eV": 2.08}}, {"line": "N 1s", "atom": "N4", "which_is": "surface N bonded to 2 Si, and to In of the species", "atoms_like_it_with_itself": 1, "bond_lengths_ang": {"Si": [1.69, 1.69], "species In": [2.17]}, "height_over_the_clean_face's_outermost_heavy_atom_ang": -1.4, "binding_energy_eV": {"r²SCAN": 399.66, "HSE06": 399.71, "PBEsol": 399.86}, "shifts": [{"from": "the substrate's own line", "eV": {"r²SCAN": -0.76, "HSE06": -0.73, "PBEsol": -0.69}, "initial-state_part_in_r²SCAN_eV": -0.54, "final-state_part_in_r²SCAN_eV": -0.22}], "in_r²SCAN": {"bader_charge_without_and_with_the_hole_e": [-2.14, -1.63], "correction_for_the_hole's_images_already_included_eV": 1.99}}], "agreement_of_the_functionals": {"shifts_whose_sign_they_agree_on": 4, "shifts_whose_sign_they_disagree_on": 0, "their_mean_span": "0.08 eV, or 4% of the shifts' mean size"}, "clean_face's_top_atoms'_binding_energies_in_r²SCAN_eV": ["N bonded to 2 H and Si, 0.0 Å deep: 402.16", "N bonded to H and 2 Si, 1.5 Å deep: 400.95", "N bonded to 3 Si, 1.2 Å deep: 400.59", "N bonded to 3 Si, 2.9 Å deep: 400.64"], "structure": {"about": "In Å, with z along the outward normal. The atoms with lines are numbered, and the rest of the species and the slab's nearest atoms follow.", "cell_ang": [[13.158, 0.0, 0.0], [-6.579, 11.395, 0.0], [0.0, 0.0, 22.0]], "atoms": ["In1 0.00 0.00 0.00", "C2 -0.31 1.42 1.67", "N3 -2.34 -0.17 -0.51", "N4 0.20 0.94 -1.95", "C 0.39 -1.81 1.17", "H 0.68 -1.38 2.13", "H 1.20 -2.45 0.83", "H -0.50 -2.42 1.33", "H 0.53 2.10 1.85", "H -1.21 2.02 1.57", "H -0.43 0.81 2.57", "H -2.77 0.26 0.31", "H -2.64 -1.14 -0.58", "Si 0.70 0.11 -3.33", "Si -0.43 2.51 -1.94", "Si -2.80 0.73 -1.97", "H -0.43 3.23 0.27", "H 0.99 -4.13 -0.36", "H 1.63 -2.37 -1.26", "H -0.49 -4.50 0.30", "N 2.50 0.05 -0.43", "N 0.01 -4.26 -0.55", "H 2.45 1.04 -0.19", "N -2.15 2.31 -1.78", "H 2.98 -0.42 0.33", "N 0.04 3.31 -3.42", "N 0.03 -1.50 -3.30", "H -1.38 -2.68 -1.36", "N 2.43 -0.08 -3.38", "N -4.50 0.92 -2.02", "N -2.16 -2.58 -2.01", "N -2.40 -0.13 -3.40", "N 0.26 0.90 -4.85", "H 0.95 3.75 -0.49", "N -0.03 3.54 -0.61"]}, "run_times": ["the ground state of a slab in VASP, in PBEsol and then r²SCAN and then HSE06, with its answer to a field (167 atoms): 1,225 s on 16 vCPUs (AMD EPYC).", "a core hole of a slab in VASP, in PBEsol and then r²SCAN and then HSE06, 4 runs (167 atoms): 643 to 731 s each on 16 vCPUs (AMD EPYC, Intel Xeon)."]}